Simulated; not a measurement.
{"formula": "MnFe2SnC", "space_group": "C2/m", "property": "plasma frequency and Fermi velocity", "method": {"name": "r²SCAN", "program": "The DFT code and BoltzTraP2 26.3.1", "known_error": "In our tests on 28 metals, its plasma frequencies missed the measured ones by 13% in the median and were mostly too high, most of all in the magnets Fe and FeSn, at 1.7 and 2.6 times the measured."}, "notes": ["BoltzTraP2 interpolated the bands from 10134 irreducible k-points. The sums over the Fermi surface are at 300 K, without spin–orbit coupling. The plasma frequency is Drude's, unscreened. All electrons are taken to have one mean free path λ, which isn't calculated. Correlations that make electrons heavier are left out.", "These are the figures of the magnetic order that is given, and can change much with that order.", "The remaining notes are on the crystal's structure and ground state.", "r²SCAN puts the magnetic metals Cr, Fe and Co too low in energy beside many of their compounds, so one that has been made can seem unstable, most of all where that element is among its competing phases. r²SCAN puts grey tin, the reference for Sn, about 0.1 eV per atom too far below white tin, the metal (against the real difference in Mehl et al., arXiv:2010.07168). So a metal's formation energy can be about 0.1 eV too high for each Sn atom, as our fit to measured intermetallics also finds, with a wide scatter. That changes its energy above the hull only where elemental Sn is a competing phase.", "r²SCAN can give a metal moments that are too large, or that the real one lacks, and can choose the wrong order."], "values": {"plasma_frequency_eV": 2.15, "rms_fermi_velocity_1e5_m_per_s": 2.8, "resistivity_times_mean_free_path_1e-16_ohm_m2": 32.8, "lowest_plasma_frequency_eV": 1.82, "highest_plasma_frequency_eV": 2.37, "resistivity_times_mean_free_path_along_best_axis_1e-16_ohm_m2": 26.8, "resistivity_times_mean_free_path_along_worst_axis_1e-16_ohm_m2": 45.1}, "structure": {"cell": {"a": 5.652, "b": 5.543, "c": 4.038, "beta": 93.14}, "sites": [["Mn", "2a", 0, 0, 0], ["Fe", "4f", 0.25, 0.25, 0.5], ["Sn", "2b", 0, 0.5, 0], ["C", "2c", 0, 0, 0.5]], "relaxed_in": "r²SCAN", "starting_structure": "a calculated one from the Alexandria database"}, "ground_state": {"method": "r²SCAN", "program": "dft", "energy_above_hull_meV_per_atom": 90, "magnetic_order": "antiferromagnetic"}, "notes_on_the_results": {"notes": ["The plasma frequency is 2.37 eV along b, 2.23 at 15° from [10−1] and 1.82 at 4° from [101], with a root mean square of 2.15. On their own k-mesh, these sums have 0.29 states per eV and atom at the Fermi level.", "The resistivity times λ is 26.8 × 10⁻¹⁶ Ω m² along b, 31.3 at 7° from [10−1] and 45.1 at 12° from [101], with a harmonic mean of 32.8.", "The remaining notes are on the crystal's structure and ground state.", "The crystal's relaxation began in space group P4/mmm with 5 atoms in the primitive cell, and didn't keep that symmetry."]}, "run_times": {"this_property": ["r²SCAN single point with band energies, 26 runs (10 atoms, 9×9×9 k-mesh, spin-polarised): from 22 s (bands at 163 k-points) to 43 s (bands at 617 k-points) on 16 vCPUs (AMD EPYC), summing to 15 min.", "BoltzTraP2, band interpolation and Boltzmann transport, 3 runs (10 atoms, 8 bands): from 4 s (163 irreducible k-points) to 8 s (1,233 irreducible k-points) on 4 vCPUs (Intel Xeon), summing to 17 s.", "BoltzTraP2, band interpolation and Boltzmann transport, 2 runs (10 atoms, 8 bands): 36 s (3,457 irreducible k-points) and 5.7 min (10,134 irreducible k-points) on 32 vCPUs (AMD EPYC).", "Together these used 7.3 vCPU-hours."]}}